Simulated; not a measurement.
{"formula": "NaFe3Cl9", "space_group": "Cc", "property": "magnetic ground state among collinear orders", "method": {"name": "r²SCAN+U+rVV10 (U = 2.5 eV on Fe)", "program": "dft", "known_error": "On oxides and halides with a U in our tests, it told rightly whether a magnet has a net moment or is an antiferromagnet in 158 of 184, missed measured ordered moments by 0.3 μB on average, and gave an order to 10 of 11 that really have none. Its competing phases and elements may have used any of our builds. Put on one zero, their energies agreed within 0.13 meV per atom in nine of ten, but about one magnetic run in fifty ended in another state."}, "notes": ["The moments are spins alone, and a site's is that within a sphere whose radius is about 0.4 of its atom's shortest bond.", "A label such as Fe1 counts that element's sites, in the structure's order.", "In our tests on five chlorides and bromides, the gap in r²SCAN with a U was up to 1.5 eV too narrow."], "caution": "Some of these results are doubtful; see the notes after them.", "values": {"magnetic_order": "antiferromagnetic", "kind_of_order_is_decided_in_this_method": true, "net_moment_μB_per_formula_unit": 0.0, "site_moments_μB": {"Fe1": [3.87, -3.87], "Fe2": [3.85, -3.85], "Fe3": [3.41, -3.41], "Cl1": [0.16, -0.16], "Cl2": [0.17, -0.17], "Cl3": [0.18, -0.18], "Cl4": [0.11, -0.11], "Cl6": [0.17, -0.17], "Cl7": [0.06, -0.06], "Cl8": [0.11, -0.11], "Cl9": [0.05, -0.05]}, "list_of_orders": [{"order": "the ground state's order (spins opposed in all of the Fe1–Fe3 pairs at 3.76 Å, all of the Fe1–Fe2 pairs at 3.86 Å and none at 5.39 Å)", "energy_meV_per_magnetic_atom": -27}, {"order": "spins opposed in all of the Fe1–Fe3 pairs at 3.76 Å, all of the Fe1–Fe2 pairs at 3.86 Å and all at 5.39 Å", "energy_meV_per_magnetic_atom": -27}, {"order": "spins opposed in none of the Fe1–Fe3 pairs at 3.76 Å, all of the Fe1–Fe2 pairs at 3.86 Å and all at 5.39 Å", "energy_meV_per_magnetic_atom": -24}, {"order": "parallel spins", "energy_meV_per_magnetic_atom": 0}]}, "structure": {"cell": {"a": 17.025, "b": 9.053, "c": 12.972, "beta": 133.67}, "sites": [["Na", "4a", 0, 0.218, 0], ["Fe", "4a", 0.1344, 0.4181, 0.8122], ["Fe", "4a", 0.2555, 0.0971, 0.7597], ["Fe", "4a", 0.3712, 0.404, 0.6839], ["Cl", "4a", 0.0259, 0.2935, 0.8141], ["Cl", "4a", 0.0551, 0.4802, 0.5972], ["Cl", "4a", 0.093, 0.1033, 0.5486], ["Cl", "4a", 0.1937, 0.3788, 0.4425], ["Cl", "4a", 0.2827, 0.2689, 0.9144], ["Cl", "4a", 0.2886, 0.1161, 0.3581], ["Cl", "4a", 0.3281, 0.4364, 0.269], ["Cl", "4a", 0.3748, 0.1474, 0.7431], ["Cl", "4a", 0.5043, 0.4078, 0.6893]], "relaxed_in": "r²SCAN+U+rVV10 (U = 2.5 eV on Fe)", "starting_structure": "a calculated one from the Alexandria database"}, "ground_state": {"method": "r²SCAN+U+rVV10", "program": "dft", "energy_above_hull_meV_per_atom": 100}, "notes_on_the_results": {"notes": ["By their coarse meshes of k-points, the list's energies can be several meV off.", "The crystal's relaxation moved far from the starting structure.", "Spins are opposed in all of the Fe1–Fe2 pairs at 3.89 Å and in all of the Fe2–Fe3 pairs at 3.90 Å. The spins form alternating (010) layers, 1.6 to 2.9 Å apart.", "This is the lowest state found from 36 collinear starts. The list's distances and energies, per Fe, are from rougher runs with fewer k-points, on the structure relaxed from parallel spins. With the two compared states relaxed and with the full k-points, this state lies 32 meV per Fe below parallel spins. The list leaves out further states, from −24 up.", "The electrons with a U may settle in several states, and this is the lowest that a search found in this cell."]}}